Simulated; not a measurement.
{"material": "amorphous Ta₉₄Si₆ oxide", "family": "optical oxide films and glasses", "design": {"base": "Ta", "second": "Si", "second_percent": 6, "third": null, "third_percent": 0, "fourth": null, "fourth_percent": 0}, "nominal_atomic_percent": {"O": 71.18, "Si": 1.73, "Ta": 27.09}, "method": "One cell of this glass, which learned potentials quenched from the melt and DFT then relaxed. One cell's values scatter about the glass's. Springs kept the hot anions from pairing. So fast a quench leaves more disorder than a real glass has, and the composition may really crystallise or unmix. VASP then calculated the cells in r²SCAN+rVV10 at one k-point, without spin. A cell counts as relaxed if no force is over 0.15 eV/Å. A learned potential proposes how the ions follow a strain or a field, and directions in which it slides are pinned. That can leave one cell's modulus a fifth too high. The moduli are Voigt's averages, an upper bound. Neighbours are counted within 1.32 times the cation's usual distance to its three nearest anions, and their means are over the cations. The mean bond length averages each kind of bond's median. The formation energy is from the elements' crystals and molecules, whose runs had their own cutoff and k-meshes, with no correction. The electrons' responses are plain r²SCAN's. The spectrum is of independent electrons on a finer mesh, with the empty bands raised by HSE06's shift. Tauc's line is fitted where α is 30,000 to 200,000 per cm, and no gap is given where it ends well below the cells' lowest transitions. The index is at 633 nm, from ε∞ in a finite field, with that spectrum's dispersion.", "check_against_measurements": {"summary": "Against measurements on dense films and bulk glasses of oxides and oxynitrides, this method's mean error, and its root-mean-square error in a change, were: density 1% low and 5% (45 cases); Young's modulus 18% low and 21% (29 cases); index 1% high and 3% (34 cases); dielectric constant κ 3% low and 37% (76 cases); Tauc gap 13% low and 23% (31 cases, and 1 with no value). Over amorphous materials of all sorts, they were 1% high and 2% for 50 bond lengths, and 1% high and 13% for 53 coordination numbers. No formation energy or thermal conductivity was compared.", "properties": {"density": {"bar": "met", "least_change_taken_as_resolved": "12%"}, "Young's modulus": {"bar": "missed, with an error in a change of 21% (23% among films), against a bar of 11% and 64% for predicting no change", "least_change_taken_as_resolved": "26%"}, "refractive index": {"bar": "missed, with an error in a change of 4.1% among films, against a bar of 3.5% and 19% for predicting no change", "least_change_taken_as_resolved": "7%"}, "dielectric constant κ": {"bar": "missed, with an error in a change of 37% (45% among films), against a bar of 15% and 90% for predicting no change", "least_change_taken_as_resolved": "57%"}, "Tauc gap": {"bar": "missed, with an error in a change of 23%, against a bar of 9% and 39% for predicting no change", "least_change_taken_as_resolved": "26%"}, "mean bond length": {"bar": "missed, with an error in a change of 2.7% among films, against a bar of 2% and 22% for predicting no change", "least_change_taken_as_resolved": "4%"}, "mean coordination number": {"bar": "missed, with an error in a change of 13% (15% among films), against a bar of 10% and 69% for predicting no change", "least_change_taken_as_resolved": "17%"}}}, "atoms_in_the_cell": {"O": 69, "Si": 2, "Ta": 26}, "density_g_per_cm3": 7.032, "youngs_modulus_gpa": 82.662, "mean_coordination": 5.393, "mean_bond_length_angstrom": 1.924, "formation_energy_ev_per_atom": -3.015, "static_dielectric_constant": 15.876, "refractive_index": 2.05, "tauc_gap_ev": 4.723, "bulk_modulus_gpa": 51.002, "shear_modulus_gpa": 33.606, "electronic_dielectric_constant": 4.036, "hse06_gap_between_levels_at_gamma_ev": 4.736, "failures": [], "structure_from_the_learned_potential": {"cubic_cell_side_angstrom": 11.307, "positions_angstrom": {"O": [[9.012, 4.892, 9.405], [10.299, 9.509, 7.275], [1.494, 7.669, 6.742], [3.448, 3.371, 5.903], [5.976, 6.739, 11.246], [4.219, 3.255, 3.436], [7.631, 9.835, 4.336], [1.088, 8.638, 8.99], [8.999, 0.27, 5.829], [5.49, 8.278, 9.041], [7.372, 8.454, 1.648], [7.502, 1.194, 8.775], [3.868, 8.804, 6.531], [8.949, 10.875, 0.828], [5.336, 10.761, 7.581], [8.028, 6.497, 3.301], [6.239, 7.1, 6.511], [3.512, 11.078, 1.905], [9.903, 7.966, 9.756], [9.286, 8.126, 5.142], [0.362, 1.728, 5.584], [1.386, 10.884, 6.862], [6.507, 10.858, 10.725], [11.289, 10.009, 11.039], [4.311, 9.323, 11.275], [1.095, 9.156, 1.799], [7.424, 9.399, 7.142], [10.802, 5.96, 8.18], [4.837, 2.27, 8.433], [10.746, 6.96, 0.932], [0.83, 6.175, 10.206], [3.247, 6.979, 9.239], [11.075, 1.154, 0.679], [4.54, 1.224, 11.058], [8.506, 6.095, 0.21], [6.289, 4.601, 4.657], [11.014, 4.601, 5.913], [9.236, 2.922, 4.918], [2.106, 2.258, 8.002], [7.83, 4.085, 7.318], [3.528, 5.606, 4.268], [7.378, 4.38, 1.479], [2.183, 5.103, 7.666], [1.674, 3.758, 4.075], [9.002, 10.397, 9.459], [6.542, 3.729, 10.176], [8.51, 2.169, 11.114], [0.84, 0.085, 2.813], [10.545, 2.841, 7.812], [4.961, 3.621, 1.071], [10.287, 4.21, 0.069], [6.613, 1.559, 5.885], [1.191, 8.938, 4.366], [1.765, 3.302, 0.865], [1.654, 6.562, 2.607], [8.671, 5.739, 5.812], [9.941, 9.295, 2.529], [8.827, 0.524, 3.16], [6.312, 10.913, 2.017], [3.484, 6.742, 0.746], [10.739, 3.228, 2.801], [5.487, 5.968, 2.446], [11.288, 0.29, 8.897], [6.87, 2.35, 3.275], [3.616, 8.493, 3.02], [3.023, 10.613, 4.756], [3.575, 4.069, 9.763], [10.528, 6.443, 3.781], [5.121, 4.744, 7.36]], "Si": [[3.215, 4.018, 4.445], [9.102, 6.655, 4.519]], "Ta": [[2.292, 10.203, 3.103], [10.268, 6.269, 10.348], [4.96, 10.941, 0.705], [3.457, 3.769, 7.768], [4.833, 3.066, 10.649], [0.093, 7.581, 2.491], [9.755, 4.512, 7.419], [10.845, 9.661, 9.174], [1.503, 6.766, 8.451], [4.418, 7.547, 10.622], [8.007, 10.088, 2.562], [6.088, 1.127, 7.624], [11.255, 3.273, 4.64], [8.151, 0.3, 10.487], [0.064, 2.969, 1.047], [0.617, 1.331, 7.492], [5.581, 8.758, 7.315], [3.555, 6.723, 2.663], [10.945, 10.665, 1.408], [6.64, 5.234, 6.352], [5.905, 3.856, 2.836], [8.87, 9.697, 6.078], [2.069, 9.359, 6.01], [7.187, 6.599, 1.532], [8.233, 4.025, 11.04], [8.134, 1.518, 4.592]]}}, "structure_relaxed_by_dft": {"cubic_cell_side_angstrom": 11.147, "positions_angstrom": {"O": [[8.775, 4.913, 9.209], [10.083, 9.118, 7.166], [1.315, 7.451, 6.565], [3.401, 3.117, 5.851], [5.958, 6.557, 11.052], [4.234, 2.99, 3.435], [7.484, 10.402, 4.254], [1.117, 8.588, 8.816], [9.22, 0.321, 5.838], [5.516, 8.264, 8.993], [7.296, 8.217, 1.836], [7.522, 1.154, 8.459], [3.669, 8.646, 6.642], [8.704, 10.706, 0.784], [5.142, 10.699, 7.436], [7.995, 6.094, 3.244], [6.098, 7.085, 6.381], [3.555, 11.033, 2.033], [9.771, 7.827, 9.7], [8.614, 8.189, 4.753], [0.42, 1.789, 5.509], [1.171, 10.724, 6.86], [6.319, 11.077, 10.522], [10.998, 9.915, 10.958], [4.196, 9.169, 11.122], [1.137, 9.137, 1.797], [7.242, 9.485, 6.968], [10.694, 5.855, 8.157], [4.762, 2.273, 8.335], [10.66, 6.822, 1.0], [0.949, 6.153, 10.124], [3.293, 6.85, 9.024], [11.047, 1.195, 0.669], [4.08, 1.142, 10.804], [8.468, 5.919, 0.243], [6.24, 4.419, 4.594], [10.823, 4.608, 5.8], [9.148, 2.805, 4.713], [1.922, 2.214, 8.02], [7.623, 4.004, 7.184], [3.591, 5.407, 4.272], [7.312, 4.196, 1.415], [2.082, 5.013, 7.485], [1.708, 3.667, 3.955], [8.686, 10.007, 9.292], [6.416, 3.511, 10.054], [8.607, 2.111, 10.823], [0.894, 0.182, 2.902], [10.252, 2.845, 7.689], [4.935, 3.387, 1.086], [10.282, 4.141, 11.011], [6.656, 1.502, 5.711], [1.105, 8.835, 4.318], [1.957, 3.328, 0.758], [1.67, 6.451, 2.69], [8.539, 5.818, 5.857], [9.826, 9.108, 2.494], [9.226, 0.444, 2.956], [6.228, 10.648, 1.876], [3.474, 6.638, 0.781], [10.663, 3.421, 2.634], [5.441, 5.749, 2.407], [10.762, 0.326, 8.782], [6.914, 2.108, 3.103], [3.63, 8.367, 3.086], [2.96, 10.444, 4.872], [3.489, 4.107, 9.632], [10.423, 6.575, 3.938], [4.928, 4.722, 7.221]], "Si": [[3.233, 3.815, 4.402], [8.906, 6.621, 4.47]], "Ta": [[2.338, 10.098, 3.16], [10.204, 6.132, 10.254], [4.795, 10.805, 0.63], [3.302, 3.65, 7.679], [4.625, 2.938, 10.482], [0.142, 7.561, 2.533], [9.53, 4.53, 7.292], [10.634, 9.51, 9.134], [1.49, 6.676, 8.326], [4.393, 7.381, 10.455], [7.918, 9.945, 2.446], [6.018, 1.167, 7.418], [11.081, 3.3, 4.519], [8.074, 0.315, 10.188], [0.236, 3.019, 0.946], [0.419, 1.337, 7.392], [5.455, 8.708, 7.246], [3.545, 6.586, 2.704], [10.78, 10.654, 1.555], [6.451, 5.188, 6.264], [5.893, 3.631, 2.804], [8.767, 9.628, 5.989], [1.898, 9.198, 6.041], [7.117, 6.368, 1.531], [8.112, 3.914, 10.787], [8.17, 1.265, 4.394]]}}, "run_times": ["melt and quench on the learned potential PET-MAD-S 1.6 (with VASP's single points, to correct its pressure), 6 runs (97 to 101 atoms): 3,258 to 7,306 s each on 4 vCPUs (AMD EPYC, Intel Xeon).", "r²SCAN+rVV10 relaxation in VASP, 6 runs (97 to 101 atoms): 617 to 2,786 s each on 16 vCPUs (AMD EPYC).", "r²SCAN response to a field in VASP, 4 runs (97 to 101 atoms): 1,074 to 2,690 s each on 16 vCPUs (AMD EPYC, Intel Xeon).", "r²SCAN+rVV10 force constants in VASP, 4 runs (97 to 101 atoms): 680 to 1,080 s each on 16 vCPUs (AMD EPYC).", "r²SCAN+rVV10 elastic constants in VASP, 6 runs (97 to 101 atoms): 853 to 3,107 s each on 16 vCPUs (AMD EPYC, Intel Xeon).", "HSE06 levels in VASP, 4 runs (97 to 101 atoms): 245 to 391 s each on 16 vCPUs (AMD EPYC).", "r²SCAN optical spectrum in VASP, 4 runs (97 to 101 atoms): 595 to 888 s each on 16 vCPUs (AMD EPYC, Intel Xeon)."]}